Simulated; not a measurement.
{"formula": "CaSn2F11", "space_group": "Ibam", "property": "magnetic ordering temperature, exchange couplings and magnons", "method": {"name": "r²SCAN fit to collinear orders' energies, with a classical Monte Carlo", "program": "The DFT code and UppASD 6.0.2", "known_error": "Our tests had too few crystals with such spins to give its error."}, "notes": ["These values belong to the calculated collinear order, which may well not be the real one, and another order would have others.", "The couplings are from the energies of collinear orders, with the relaxed crystal held. 12 runs were made, in cells of up to 56 atoms. The k-meshes have 16 to 27 points.", "An element's sites are numbered as they come in the structure.", "The values leave out spin–orbit coupling.", "The remaining notes are on the crystal's structure and ground state.", "Where the moments lie on non-metals, the gap in r²SCAN can be far narrower than a hybrid functional's.", "r²SCAN can choose the wrong magnetic order, or give one to a crystal that really has none."], "caution": "Some of these results are doubtful; see the notes after them.", "structure": {"cell": {"a": 7.785, "b": 10.819, "c": 10.763}, "sites": [["Ca", "4a", 0, 0, 0.25], ["Sn", "8j", 0.2446, 0.2522, 0], ["F", "4d", 0.5, 0, 0], ["F", "8j", 0.0063, 0.6929, 0], ["F", "16k", 0.1773, 0.1326, 0.1257], ["F", "16k", 0.187, 0.1289, 0.3742]], "relaxed_in": "r²SCAN", "starting_structure": "a calculated one from the Alexandria database"}, "values": {"curie_temperature_K": null}, "ground_state": {"method": "r²SCAN", "program": "dft", "energy_above_hull_meV_per_atom": 64, "magnetic_order": "ferromagnetic", "kind_of_order_is_decided_in_this_method": false}, "notes_on_the_results": {"notes": ["No d or f shell in it has a moment of over 0.25 μB, so the model takes the atoms with the largest moments for its spins. Such moments needn't act as rigid spins, so its temperatures may be far off.", "They are fitted to E = −Σ J e·e over pairs of unit vectors, so a positive J favours parallel spins. There are 5 couplings, out to 8.6 Å, which take in those of longer bonds. Of the couplings, 2 are too small to tell from none, and taken as none. The fit misses the energies by 0.00 meV per spin, where those energies span 0.03 meV per spin. The spins are F1 1.0 μB, by the orders' net moments.", "No coupling reaches 0.01 meV, so its spins are as good as free, and there are no values.", "The remaining notes are on the crystal's structure and ground state.", "The crystal's relaxation moved far from the starting structure.", "The crystal's structure is within 0.1 Å of space group Cmmm.", "The magnetic order is undecided, since the lowest states are too close to rank with confidence."]}, "run_times": {"this_property": ["r²SCAN single point, 11 runs (spin-polarised): from 10 s (28 atoms, 3×3×3 k-mesh) to 29 s (56 atoms, 16 k-points) on 16 vCPUs (AMD EPYC), summing to 3.8 min.", "r²SCAN single point (28 atoms, 3×3×3 k-mesh, spin-polarised): 28 s on 4 vCPUs (AMD EPYC).", "Together these used 63 vCPU-minutes."]}}